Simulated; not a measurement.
{"formula": "Zr5Zn4", "space_group": "P6_3/mcm", "property": "orbital make-up of the electronic states", "method": {"name": "r²SCAN, with Löwdin's projections of the states", "program": "our DFT code", "known_error": "In our tests on 61 crystals, our DFT code and VASP agreed within 0.05 eV on a centre and 1 point on a share nine times in ten, but another choice of orbitals often changes a share by 10 to 60% of itself, and typically moves a centre by 0.1 eV, or by 0.3 for an early metal's d and 0.7 for a metal's p."}, "notes": ["Our DFT code projects the states on free atoms' orbitals, made orthogonal by Löwdin's method, and our own script averages over energy, so counts and shares are approximate.", "A shell's centre is the mean energy of the middle 80% of its filled states, over all its element's atoms, and its marks are the means around their 10% and 90% points. Its count includes its share of the bonds, so a formally empty shell has one too.", "In our tests against measurement (in arXiv:1505.05245 and arXiv:2007.11150), r²SCAN put the d states of Zn and Cd 1.6 to 3.2 eV too high.", "Energies are from the Fermi level, and states are counted down to −17 eV. A shell may have gaps between its marks, so its centre is a mean and needn't be a level. Weight in a distant band can pull a mark far out, and the centre too.", "Densities of states are of both spins, and are converged to about 5%, except beside narrow peaks and in dips. Those at the Fermi level are averaged over about 0.1 eV, so beside a steep edge they take in its tail.", "The rest of the states lies in shells that aren't named, such as most elements' outer s, or in no orbital, as between the atoms. Most metals' empty p shells aren't projected on, so their neighbours' counts and shares take in part of that weight."], "caution": "The crystal's structure or ground state is in some doubt; see the notes after the results.", "structure": {"cell": {"a": 8.31, "c": 5.761}, "sites": [["Zr", "4d", "1/3", "2/3", 0], ["Zr", "6g", 0.2989, 0, 0.25], ["Zn", "2b", 0, 0, 0], ["Zn", "6g", 0.637, 0, 0.25]], "relaxed_in": "r²SCAN", "starting_structure": "a calculated one from the Alexandria database"}, "values": {"filled_shells": {"Zr 4d": {"electrons_per_atom": 3.4, "centre_eV": -1.43, "lower_mark_eV": -4.4, "upper_mark_eV": -0.3}, "Zn 3d": {"electrons_per_atom": 9.9, "centre_eV": -7.05, "lower_mark_eV": -7.2, "upper_mark_eV": -6.9}}, "states_at_the_fermi_level_per_eV_per_atom": 0.68, "mean_states_per_eV_per_atom_in_ranges_from_the_fermi_level": {"−1.5 to 0 eV": 1.0, "−0.3 to 0 eV": 0.69, "0 to 0.3 eV": 1.0, "0 to 1.5 eV": 0.66}, "shares_at_the_fermi_level_percent": {"Zr 4d": 82, "Zn 3d": 1, "the rest": 16}, "states_at_the_fermi_level_per_eV_per_atom_of_its_element": {"Zr 4d": 1.01, "Zn 3d": 0.019}}, "ground_state": {"method": "r²SCAN", "program": "our DFT code", "energy_above_hull_meV_per_atom": 55, "magnetic_order": "antiferromagnetic"}, "notes_on_the_results": {"notes": ["Within 1.5 eV of the Fermi level the density of states, per eV and atom and averaged over about 0.1 eV, is highest (1.59) at −0.80 eV. It stays above half of that from −1.08 to −0.23 eV. Within 1.5 eV of the Fermi level it is lowest (0.46) at +0.65 eV.", "The remaining notes are on the crystal's structure and ground state.", "DFT often gives a metal weak moments that the real one lacks, so this one's may not be real."]}, "run_times": {"this_property": ["Our DFT code, r²SCAN single point with density of states, 2 runs (18 atoms, 150 k-points, 972-point k-mesh for the density of states, spin-polarised): 91 to 95 s each on 16 vCPUs (AMD EPYC)."]}}